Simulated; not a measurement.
{"series": "A monolayer of SnTe", "what_changes": "the biaxial strain", "about": "These values are gathered from the members' own records, and the series may have further members that aren't given here. A pair of members is compared in the methods that have both. The methods disagree on it if two put it in opposite orders, each by more than any stated margin, and it's otherwise too close to tell if one is within that margin. Signs are counted likewise. A percentage is null where the mean size is within the margin. Agreement between methods doesn't show that they're right.", "quantities": [{"quantity": "the size of the polarisation along x, in pC/m"}, {"quantity": "the energy with no polar shift over the polar form's, on that form's lattice, in meV per cell"}, {"quantity": "the polar shift along x, in Å"}, {"quantity": "the gap, in eV", "methods_and_checks": ["Plane-wave PAW DFT in VASP, for free-standing layers with static nuclei, each in its method's own structure. Any values in HSE06 or the RPA are instead single points on the r²SCAN+rVV10 structures. Each layer's type of structure is assumed, and it may never have been made in that form. The layer has two puckered planes, in a rectangular cell of 4 atoms. Its polar shift is the metals' along x (armchair), against the chalcogens that they face across the layer. The barrier is the top of the path over the polar form, with that form's lattice held. A free lattice could instead turn its polar axis by way of the form with the shift along the diagonal, which lies far lower. Polarisations, energies and gaps weren't checked against measurements. r²SCAN+rVV10's polar displacements are 21% off those measured in bulk crystals."], "members": [{"member": "−4% strain", "note": "Its own record lists a doubt.", "r²SCAN+rVV10": 0.328, "PBEsol": 0.3, "PBEsol with spin–orbit coupling": 0.154, "LDA": 0.259}, {"member": "−2% strain", "note": "In r²SCAN+rVV10 and r²SCAN its energies are single points with 20×20 k-points, which is finer than in most cases. Its HSE06 values are at 500 eV and 10×10 k-points, which is finer than in most cases. Its own record lists a doubt.", "r²SCAN+rVV10": 0.581, "r²SCAN": 0.653, "PBEsol": 0.415, "PBEsol with spin–orbit coupling": 0.293, "LDA": 0.381}, {"member": "−1% strain", "note": "In r²SCAN+rVV10 and r²SCAN its energies are single points with 20×20 k-points, which is finer than in most cases. Its HSE06 values are at 500 eV and 10×10 k-points, which is finer than in most cases. Its own record lists a doubt.", "r²SCAN+rVV10": 0.739, "r²SCAN": 0.843, "PBEsol": 0.48, "PBEsol with spin–orbit coupling": 0.362, "LDA": 0.436}, {"member": "0% strain", "note": "In r²SCAN+rVV10 and r²SCAN its energies are single points with 20×20 k-points, which is finer than in most cases. Its HSE06 values are at 500 eV and 10×10 k-points, which is finer than in most cases.", "r²SCAN+rVV10": 0.918, "r²SCAN": 1.029, "PBEsol": 0.546, "PBEsol with spin–orbit coupling": 0.428, "LDA": 0.502}, {"member": "+1% strain", "note": "In PBEsol its energies are single points with 20×20 k-points, which is finer than in most cases. Its own record lists a doubt.", "r²SCAN+rVV10": 1.014, "r²SCAN": 1.109, "PBEsol": 0.618, "PBEsol with spin–orbit coupling": 0.496}, {"member": "+2% strain", "note": "In PBEsol and LDA its energies are single points with 20×20 k-points, which is finer than in most cases. Its own record lists a doubt.", "r²SCAN+rVV10": 1.088, "r²SCAN": 1.178, "PBEsol": 0.706, "PBEsol with spin–orbit coupling": 0.617, "LDA": 0.664}, {"member": "+4% strain", "note": "In LDA its energies are single points with 20×20 k-points, which is finer than in most cases. Its own record lists a doubt.", "r²SCAN+rVV10": 1.216, "r²SCAN": 1.295, "PBEsol": 0.869, "PBEsol with spin–orbit coupling": 0.8, "LDA": 0.828}], "agreement": {"margin": 0.02, "all methods": {"on_each_member's_sign": {"agree": 7, "disagree": 0}, "on_each_pair's_order": {"agree": 21, "disagree": 0}}, "PBEsol against r²SCAN+rVV10": {"on_each_member's_sign": {"agree": 7, "disagree": 0}, "on_each_pair's_order": {"agree": 21, "disagree": 0}, "mean_difference": -0.279, "mean_absolute_difference_as_percent_of_the_mean_size": 33.1, "mean_absolute_difference_in_changes_between_members_as_percent_of_their_mean_size": 41.7}, "PBEsol with spin–orbit coupling against r²SCAN+rVV10": {"on_each_member's_sign": {"agree": 7, "disagree": 0}, "on_each_pair's_order": {"agree": 21, "disagree": 0}, "mean_difference": -0.391, "mean_absolute_difference_as_percent_of_the_mean_size": 46.5, "mean_absolute_difference_in_changes_between_members_as_percent_of_their_mean_size": 38.7}, "LDA against r²SCAN+rVV10": {"on_each_member's_sign": {"agree": 6, "disagree": 0}, "on_each_pair's_order": {"agree": 15, "disagree": 0}, "mean_difference": -0.3, "mean_absolute_difference_as_percent_of_the_mean_size": 37.0, "mean_absolute_difference_in_changes_between_members_as_percent_of_their_mean_size": 40.8}, "r²SCAN against r²SCAN+rVV10": {"on_each_member's_sign": {"agree": 6, "disagree": 0}, "on_each_pair's_order": {"agree": 15, "disagree": 0}, "mean_difference": 0.0918, "mean_absolute_difference_as_percent_of_the_mean_size": 9.9, "mean_absolute_difference_in_changes_between_members_as_percent_of_their_mean_size": 6.4}}}, {"quantity": "the barrier to uniform reversal with the lattice held, in meV per cell"}]}